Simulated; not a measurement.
{"series": "recombinative desorption, as the site's atoms change (reaction: H* + H* → H₂(g); crystal: Si; face: (001)-2×1 with rebonded SB steps; cover of the other sites: H; site: two neighbouring rebonded atoms at a step's foot)", "what_changes": "the site's atoms", "about": "These values are gathered from the members' own records, and the series may have further members that aren't given here. A pair of members is compared in the methods that have both. The methods disagree on it if two put it in opposite orders, each by more than any stated margin, and it's otherwise too close to tell if one is within that margin. Signs are counted likewise. A percentage is null where the mean size is within the margin. Agreement between methods doesn't show that they're right.", "quantities": [{"quantity": "the barrier from the lowest earlier minimum on the surface to the saddle, in eV", "methods_and_checks": ["Plane-wave PAW DFT on slabs in the DFT code, with no zero-point terms. A learned potential proposed the structures, r²SCAN+rVV10 converged them, and any other method is a single point on those. This sort of step missed our check against measurements. Against 6 measured barriers to the desorption of H₂ from Si, Ge and diamond, and of HCl and HBr from Ge, with zero-point terms added and the lowest of our mechanisms for each, r²SCAN+rVV10 was off by 0.33 eV on average (15% of their mean size), and too high in 4. On the same structures the error was 0.34 eV (15%) in HSE06-D3(BJ), 0.43 eV (19%) in rev-vdW-DF2, 0.49 eV (21%) in RPBE. Of 8 differences over 0.3 eV between those cases, r²SCAN+rVV10 had the right sign in 8, and was off by 0.63 eV (39%) on average. Most of the references rest on desorption peaks with an assumed prefactor, and are uncertain by about 15%. The largest misses, on diamond, are each for one mechanism. RPBE has no dispersion term, so can put a state that dispersion binds, as it does a large adsorbed molecule, far too high. The methods' agreement is therefore also counted without it."], "members": [{"member": "at two neighbouring rebonded atoms at a step's foot (Ge–H and Ge–H)", "r²SCAN+rVV10": 1.66, "HSE06-D3(BJ)": 1.68, "rev-vdW-DF2": 1.32, "RPBE": 1.36}, {"member": "at two neighbouring rebonded atoms at a step's foot (Si–H and Ge–H)", "r²SCAN+rVV10": 2.0, "HSE06-D3(BJ)": 1.99, "rev-vdW-DF2": 1.69, "RPBE": 1.74}, {"member": "at two neighbouring rebonded atoms at a step's foot (Si–H and Si–H)", "r²SCAN+rVV10": 2.35, "HSE06-D3(BJ)": 2.31, "rev-vdW-DF2": 2.1, "RPBE": 2.14, "ωB97M-V": 2.82}], "agreement": {"margin": 0.03, "all methods but RPBE": {"on_each_member's_sign": {"agree": 3, "disagree": 0}, "on_each_pair's_order": {"agree": 3, "disagree": 0}}, "all methods": {"on_each_member's_sign": {"agree": 3, "disagree": 0}, "on_each_pair's_order": {"agree": 3, "disagree": 0}}, "HSE06-D3(BJ) against r²SCAN+rVV10": {"on_each_member's_sign": {"agree": 3, "disagree": 0}, "on_each_pair's_order": {"agree": 3, "disagree": 0}, "mean_difference": -0.01, "mean_absolute_difference_as_percent_of_the_mean_size": 1.2, "mean_absolute_difference_in_changes_between_members_as_percent_of_their_mean_size": 8.7}, "rev-vdW-DF2 against r²SCAN+rVV10": {"on_each_member's_sign": {"agree": 3, "disagree": 0}, "on_each_pair's_order": {"agree": 3, "disagree": 0}, "mean_difference": -0.3, "mean_absolute_difference_as_percent_of_the_mean_size": 15.0, "mean_absolute_difference_in_changes_between_members_as_percent_of_their_mean_size": 13.0}, "RPBE against r²SCAN+rVV10": {"on_each_member's_sign": {"agree": 3, "disagree": 0}, "on_each_pair's_order": {"agree": 3, "disagree": 0}, "mean_difference": -0.257, "mean_absolute_difference_as_percent_of_the_mean_size": 12.8, "mean_absolute_difference_in_changes_between_members_as_percent_of_their_mean_size": 13.0}}}, {"quantity": "the largest rise on the whole way from the reactants to the products, any desorption included, in eV", "methods_and_checks": ["Plane-wave PAW DFT on slabs in the DFT code, with no zero-point terms. A learned potential proposed the structures, r²SCAN+rVV10 converged them, and any other method is a single point on those. This sort of step missed our check against measurements. Against 6 measured barriers to the desorption of H₂ from Si, Ge and diamond, and of HCl and HBr from Ge, with zero-point terms added and the lowest of our mechanisms for each, r²SCAN+rVV10 was off by 0.33 eV on average (15% of their mean size), and too high in 4. On the same structures the error was 0.34 eV (15%) in HSE06-D3(BJ), 0.43 eV (19%) in rev-vdW-DF2, 0.49 eV (21%) in RPBE. Of 8 differences over 0.3 eV between those cases, r²SCAN+rVV10 had the right sign in 8, and was off by 0.63 eV (39%) on average. Most of the references rest on desorption peaks with an assumed prefactor, and are uncertain by about 15%. The largest misses, on diamond, are each for one mechanism. RPBE has no dispersion term, so can put a state that dispersion binds, as it does a large adsorbed molecule, far too high. The methods' agreement is therefore also counted without it."], "members": [{"member": "at two neighbouring rebonded atoms at a step's foot (Ge–H and Ge–H)", "r²SCAN+rVV10": 1.69, "HSE06-D3(BJ)": 1.74, "rev-vdW-DF2": 1.5, "RPBE": 1.37}, {"member": "at two neighbouring rebonded atoms at a step's foot (Si–H and Ge–H)", "r²SCAN+rVV10": 2.01, "HSE06-D3(BJ)": 2.04, "rev-vdW-DF2": 1.87, "RPBE": 1.74}, {"member": "at two neighbouring rebonded atoms at a step's foot (Si–H and Si–H)", "r²SCAN+rVV10": 2.35, "HSE06-D3(BJ)": 2.35, "rev-vdW-DF2": 2.26, "RPBE": 2.14, "ωB97M-V": 2.82}], "agreement": {"margin": 0.03, "all methods but RPBE": {"on_each_member's_sign": {"agree": 3, "disagree": 0}, "on_each_pair's_order": {"agree": 3, "disagree": 0}}, "all methods": {"on_each_member's_sign": {"agree": 3, "disagree": 0}, "on_each_pair's_order": {"agree": 3, "disagree": 0}}, "HSE06-D3(BJ) against r²SCAN+rVV10": {"on_each_member's_sign": {"agree": 3, "disagree": 0}, "on_each_pair's_order": {"agree": 3, "disagree": 0}, "mean_difference": 0.0267, "mean_absolute_difference_as_percent_of_the_mean_size": 1.3, "mean_absolute_difference_in_changes_between_members_as_percent_of_their_mean_size": 7.6}, "rev-vdW-DF2 against r²SCAN+rVV10": {"on_each_member's_sign": {"agree": 3, "disagree": 0}, "on_each_pair's_order": {"agree": 3, "disagree": 0}, "mean_difference": -0.14, "mean_absolute_difference_as_percent_of_the_mean_size": 6.9, "mean_absolute_difference_in_changes_between_members_as_percent_of_their_mean_size": 15.2}, "RPBE against r²SCAN+rVV10": {"on_each_member's_sign": {"agree": 3, "disagree": 0}, "on_each_pair's_order": {"agree": 3, "disagree": 0}, "mean_difference": -0.267, "mean_absolute_difference_as_percent_of_the_mean_size": 13.2, "mean_absolute_difference_in_changes_between_members_as_percent_of_their_mean_size": 16.7}}}, {"quantity": "the reaction energy, in eV", "methods_and_checks": ["Plane-wave PAW DFT on slabs in the DFT code, with no zero-point terms. A learned potential proposed the structures, r²SCAN+rVV10 converged them, and any other method is a single point on those. This sort of step missed our check against measurements. Against 6 measured barriers to the desorption of H₂ from Si, Ge and diamond, and of HCl and HBr from Ge, with zero-point terms added and the lowest of our mechanisms for each, r²SCAN+rVV10 was off by 0.33 eV on average (15% of their mean size), and too high in 4. On the same structures the error was 0.34 eV (15%) in HSE06-D3(BJ), 0.43 eV (19%) in rev-vdW-DF2, 0.49 eV (21%) in RPBE. Of 8 differences over 0.3 eV between those cases, r²SCAN+rVV10 had the right sign in 8, and was off by 0.63 eV (39%) on average. Most of the references rest on desorption peaks with an assumed prefactor, and are uncertain by about 15%. The largest misses, on diamond, are each for one mechanism. RPBE has no dispersion term, so can put a state that dispersion binds, as it does a large adsorbed molecule, far too high. The methods' agreement is therefore also counted without it."], "members": [{"member": "at two neighbouring rebonded atoms at a step's foot (Ge–H and Ge–H)", "r²SCAN+rVV10": 1.69, "HSE06-D3(BJ)": 1.74, "rev-vdW-DF2": 1.5, "RPBE": 1.35}, {"member": "at two neighbouring rebonded atoms at a step's foot (Si–H and Ge–H)", "r²SCAN+rVV10": 2.01, "HSE06-D3(BJ)": 2.04, "rev-vdW-DF2": 1.87, "RPBE": 1.72}, {"member": "at two neighbouring rebonded atoms at a step's foot (Si–H and Si–H)", "r²SCAN+rVV10": 2.33, "HSE06-D3(BJ)": 2.35, "rev-vdW-DF2": 2.26, "RPBE": 2.11, "ωB97M-V": 2.73}], "agreement": {"margin": 0.03, "all methods but RPBE": {"on_each_member's_sign": {"agree": 3, "disagree": 0}, "on_each_pair's_order": {"agree": 3, "disagree": 0}}, "all methods": {"on_each_member's_sign": {"agree": 3, "disagree": 0}, "on_each_pair's_order": {"agree": 3, "disagree": 0}}, "HSE06-D3(BJ) against r²SCAN+rVV10": {"on_each_member's_sign": {"agree": 3, "disagree": 0}, "on_each_pair's_order": {"agree": 3, "disagree": 0}, "mean_difference": 0.0333, "mean_absolute_difference_as_percent_of_the_mean_size": 1.7, "mean_absolute_difference_in_changes_between_members_as_percent_of_their_mean_size": 4.7}, "rev-vdW-DF2 against r²SCAN+rVV10": {"on_each_member's_sign": {"agree": 3, "disagree": 0}, "on_each_pair's_order": {"agree": 3, "disagree": 0}, "mean_difference": -0.133, "mean_absolute_difference_as_percent_of_the_mean_size": 6.6, "mean_absolute_difference_in_changes_between_members_as_percent_of_their_mean_size": 18.7}, "RPBE against r²SCAN+rVV10": {"on_each_member's_sign": {"agree": 3, "disagree": 0}, "on_each_pair's_order": {"agree": 3, "disagree": 0}, "mean_difference": -0.283, "mean_absolute_difference_as_percent_of_the_mean_size": 14.1, "mean_absolute_difference_in_changes_between_members_as_percent_of_their_mean_size": 18.7}}}]}